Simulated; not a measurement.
{"formula": "ScTi2Al3", "space_group": "Imma", "property": "plasma frequency and Fermi velocity", "method": {"name": "r²SCAN", "program": "The DFT code and BoltzTraP2 26.3.1", "known_error": "In our tests on 28 metals, its plasma frequencies missed the measured ones by 13% in the median and were mostly too high, most of all in the magnets Fe and FeSn, at 1.7 and 2.6 times the measured."}, "notes": ["BoltzTraP2 interpolated the bands from 4144 irreducible k-points. The sums over the Fermi surface are at 300 K, without spin–orbit coupling. The plasma frequency is Drude's, unscreened. All electrons are taken to have one mean free path λ, which isn't calculated. Correlations that make electrons heavier are left out.", "These are the figures of the magnetic order that is given, and can change much with that order.", "The remaining notes are on the crystal's structure and ground state.", "r²SCAN can give a metal moments that are too large, or that the real one lacks, and can choose the wrong order."], "structure": {"cell": {"a": 4.052, "b": 8.364, "c": 12.162}, "sites": [["Sc", "4e", 0, 0.25, 0.1634], ["Ti", "4e", 0, 0.25, 0.5022], ["Ti", "4e", 0, 0.25, 0.834], ["Al", "4a", 0, 0, 0], ["Al", "8h", 0, 0.0085, 0.6654]], "relaxed_in": "r²SCAN", "starting_structure": "a calculated one from the Alexandria database"}, "values": {"plasma_frequency_eV": 3.07, "rms_fermi_velocity_1e5_m_per_s": 3.33, "resistivity_times_mean_free_path_1e-16_ohm_m2": 19.4, "lowest_plasma_frequency_eV": 2.5, "highest_plasma_frequency_eV": 3.64, "resistivity_times_mean_free_path_along_best_axis_1e-16_ohm_m2": 13.8, "resistivity_times_mean_free_path_along_worst_axis_1e-16_ohm_m2": 26.2}, "ground_state": {"method": "r²SCAN", "program": "dft", "energy_above_hull_meV_per_atom": 25, "magnetic_order": "antiferromagnetic"}, "notes_on_the_results": {"notes": ["The plasma frequency is 3.64 eV along a, 2.96 along c and 2.50 along b, with a root mean square of 3.07. On their own k-mesh, these sums have 0.56 states per eV and atom at the Fermi level.", "The resistivity times λ is 13.8 × 10⁻¹⁶ Ω m² along a, 22.9 along c and 26.2 along b, with a harmonic mean of 19.4."]}, "run_times": {"this_property": ["r²SCAN single point with band energies, 22 runs (24 atoms, 216 k-points, spin-polarised): from 36 s (bands at 46 k-points) to 1.8 min (bands at 518 k-points) on 16 vCPUs (AMD EPYC), summing to 29 min.", "BoltzTraP2, band interpolation and Boltzmann transport, 5 runs (24 atoms, 30 bands): from 5 s (46 irreducible k-points) to 23 s (1,584 irreducible k-points) on 4 vCPUs (AMD EPYC), summing to 48 s.", "BoltzTraP2, band interpolation and Boltzmann transport (24 atoms, 30 bands, 4,144 irreducible k-points): 2.4 min on 32 vCPUs (AMD EPYC).", "Together these used 9.1 vCPU-hours."]}}